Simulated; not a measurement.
{"formula": "Zr2VGa2", "space_group": "P4/mbm", "property": "electric field gradients and quadrupole couplings", "method": {"name": "r²SCAN", "program": "dft", "known_error": "In our tests on 74 crystals, none a known magnet or with a U, 83 quadrupole couplings lay typically 10% from the measured ones, but small ones can be far off, and in four salts with nearly degenerate d orbitals Fe's Mössbauer splittings were mostly 1.6 to 3 times too large."}, "notes": ["The gradients are for atoms at rest. Vzz is the tensor's principal value of largest size. A coupling is the size of eQVzz/h, for the isotope's tabulated quadrupole moment Q (Stone, IAEA, INDC(NDS)-0833, 2021).", "The gradients are those of the magnetic state, whose order, uneven filling of the orbitals or slight distortion can give a site a gradient or an asymmetry that the structure's symmetry forbids. Where it makes a site's atoms differ, the largest is given. An NQR line leaves out the hyperfine field of that order, which would split it.", "The remaining notes are on the crystal's structure and ground state.", "r²SCAN can give a metal moments that are too large, or that the real one lacks, and can choose the wrong order."], "caution": "Some of these results are doubtful; see the notes after them.", "structure": {"cell": {"a": 6.971, "c": 3.801}, "sites": [["Zr", "4g", 0.1759, 0.6759, 0], ["V", "2b", 0, 0, 0.5], ["Ga", "4h", 0.3737, 0.8737, 0.5]], "relaxed_in": "r²SCAN", "starting_structure": "a calculated one from the Alexandria database"}, "values": {"sites": {"Zr": {"Vzz_1e21_V_per_m2": -4.52, "asymmetry": 0.71, "isotope": "91Zr", "quadrupole_coupling_size_MHz": 19.2, "highest_NQR_line_MHz": 5.33}, "V": {"Vzz_1e21_V_per_m2": 2.48, "asymmetry": 0.0, "isotope": "51V", "quadrupole_coupling_size_MHz": 3.12, "highest_NQR_line_MHz": 0.669}, "Ga": {"Vzz_1e21_V_per_m2": -2.11, "asymmetry": 0.74, "Vzz_axis": "at right angles to c", "isotope": "69Ga", "quadrupole_coupling_size_MHz": 8.71, "highest_NQR_line_MHz": 4.74}}}, "ground_state": {"method": "r²SCAN", "program": "dft", "energy_above_hull_meV_per_atom": 0, "magnetic_order": "antiferromagnetic"}, "notes_on_the_results": {"notes": ["By Löwdin's projections, Ga's p orbital along the axis of Vzz holds 0.98 electrons, and the two across it 0.86 each on average. These counts move charge from anions to cations, so they compare only between sites with like neighbours, and to about 0.03 electron. In our tests an imbalance of under 0.2 electron followed the gradient poorly.", "At Zr and V, a coarser mesh of k-points may change the gradient by up to a quarter, or by 0.04 × 10²¹ V/m² where it is small."]}, "run_times": {"this_property": ["r²SCAN single point with electric field gradients, 2 runs (20 atoms, spin-polarised): 22 s (250 k-points) and 31 s (500 k-points) on 16 vCPUs (AMD EPYC).", "r²SCAN single point (20 atoms, 250 k-points, spin-polarised): 26 s on 16 vCPUs (AMD EPYC).", "Together these used 21 vCPU-minutes."]}}